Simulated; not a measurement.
{"material": "amorphous In₆₆Al₂₀Zn₁₄ oxide", "family": "amorphous oxide semiconductors", "design": {"base": "In", "second": "Zn", "second_percent": 14, "third": "Al", "third_percent": 20, "fourth": null, "fourth_percent": 0}, "nominal_atomic_percent": {"Al": 8.23, "In": 27.16, "O": 58.85, "Zn": 5.76}, "method": "One cell of this glass, which learned potentials quenched from the melt and DFT then relaxed. One cell's values scatter about the glass's. Springs kept the hot anions from pairing. So fast a quench leaves more disorder than a real glass has, and the composition may really crystallise or unmix. VASP then calculated the cells in r²SCAN+rVV10 at one k-point, without spin. A cell counts as relaxed if no force is over 0.15 eV/Å. A learned potential proposes how the ions follow a strain or a field, and directions in which it slides are pinned. That can leave one cell's modulus a fifth too high. The moduli are Voigt's averages, an upper bound. Neighbours are counted within 1.32 times the cation's usual distance to its three nearest anions, and their means are over the cations. The mean bond length averages each kind of bond's median. The formation energy is from the elements' crystals and molecules, whose runs had their own cutoff and k-meshes, with no correction. The electrons' responses are plain r²SCAN's. ε∞ is from our DFT code, by perturbation theory on a 3×3×3 mesh, with the cells as VASP had relaxed them. The ions' part of κ is VASP's, with Born charges from a finite field at one k-point. The spectrum is VASP's, of independent electrons on a 3×3×3 mesh, with the empty bands raised by HSE06's shift. Tauc's line is fitted where α is 30,000 to 200,000 per cm, and no gap is given where it ends well below the cells' lowest transitions. The index is at 633 nm, from our DFT code's ε∞, with that spectrum's dispersion.", "check_against_measurements": {"summary": "Against measurements on dense films and bulk glasses of oxides and oxynitrides, this method's mean error, and its root-mean-square error in a change, were: density 1% low and 5% (45 cases); Young's modulus 18% low and 21% (29 cases); index 1% high and 3% (34 cases); dielectric constant κ 3% low and 37% (76 cases); Tauc gap 13% low and 23% (31 cases, and 1 with no value). Over amorphous materials of all sorts, they were 1% high and 2% for 50 bond lengths, and 1% high and 13% for 53 coordination numbers. No formation energy or thermal conductivity was compared. Those cases had ε∞ from VASP's finite field at one k-point, so the index and κ with our DFT code's ε∞ haven't been compared with measurements.", "properties": {"density": {"bar": "met", "least_change_taken_as_resolved": "12%"}, "Young's modulus": {"bar": "missed, with an error in a change of 21% (23% among films), against a bar of 11% and 64% for predicting no change", "least_change_taken_as_resolved": "26%"}, "refractive index": {"bar": "missed, with an error in a change of 4.1% among films, against a bar of 3.5% and 19% for predicting no change", "least_change_taken_as_resolved": "7%"}, "dielectric constant κ": {"bar": "missed, with an error in a change of 37% (45% among films), against a bar of 15% and 90% for predicting no change", "least_change_taken_as_resolved": "57%"}, "mean bond length": {"bar": "missed, with an error in a change of 2.7% among films, against a bar of 2% and 22% for predicting no change", "least_change_taken_as_resolved": "4%"}, "mean coordination number": {"bar": "missed, with an error in a change of 13% (15% among films), against a bar of 10% and 69% for predicting no change", "least_change_taken_as_resolved": "17%"}}}, "atoms_in_the_cell": {"Al": 8, "In": 28, "O": 60, "Zn": 6}, "density_g_per_cm3": 6.156, "youngs_modulus_gpa": 117.324, "mean_coordination": 5.262, "mean_bond_length_angstrom": 2.092, "formation_energy_ev_per_atom": -2.021, "static_dielectric_constant": 14.292, "refractive_index": 2.091, "bulk_modulus_gpa": 112.151, "shear_modulus_gpa": 44.252, "electronic_dielectric_constant": 4.154, "hse06_gap_between_levels_at_gamma_ev": 2.324, "failures": [], "structure_from_the_learned_potential": {"cubic_cell_side_angstrom": 10.906, "positions_angstrom": {"Al": [[3.182, 2.642, 1.162], [9.842, 9.021, 3.889], [10.3, 2.721, 8.178], [4.765, 8.18, 10.343], [8.136, 3.75, 10.652], [10.305, 10.484, 8.368], [1.309, 9.161, 1.832], [7.272, 6.778, 10.444]], "In": [[8.862, 0.864, 2.243], [6.954, 3.277, 4.567], [2.566, 10.798, 6.733], [7.446, 1.573, 7.734], [4.356, 5.304, 4.722], [10.413, 7.38, 6.907], [10.342, 4.303, 4.987], [5.583, 5.419, 1.832], [1.882, 7.816, 5.072], [1.96, 8.603, 9.139], [9.241, 1.01, 5.493], [4.285, 8.019, 6.977], [5.756, 10.474, 5.346], [10.707, 6.046, 10.283], [9.043, 5.941, 2.339], [4.434, 8.128, 3.149], [4.502, 3.12, 7.101], [1.104, 1.242, 3.235], [7.622, 4.704, 7.666], [3.61, 5.333, 10.05], [9.668, 8.782, 0.48], [4.829, 0.48, 9.116], [3.852, 2.201, 4.176], [7.421, 9.03, 7.912], [1.601, 5.963, 2.142], [0.827, 0.574, 10.707], [7.464, 6.794, 5.06], [6.099, 2.278, 1.429]], "O": [[3.057, 4.252, 8.353], [3.779, 9.73, 9.91], [7.348, 5.159, 9.671], [8.371, 4.883, 4.19], [1.88, 3.028, 2.262], [7.416, 6.74, 1.312], [8.962, 7.365, 10.028], [7.064, 4.095, 1.217], [0.632, 6.051, 5.615], [0.661, 6.927, 8.614], [8.083, 2.012, 0.344], [4.185, 1.606, 2.226], [10.449, 2.235, 4.309], [4.662, 10.183, 7.175], [5.774, 2.409, 8.595], [5.112, 6.465, 0.057], [4.686, 8.824, 1.185], [4.291, 3.842, 0.565], [2.082, 10.728, 1.915], [6.423, 8.15, 9.596], [9.484, 9.115, 7.679], [7.558, 10.861, 6.343], [3.278, 1.49, 7.868], [5.621, 0.512, 0.328], [9.88, 1.076, 7.516], [10.586, 9.443, 2.347], [8.12, 10.069, 1.173], [8.863, 7.595, 3.776], [5.83, 6.582, 3.808], [1.739, 5.401, 0.121], [5.995, 4.593, 6.304], [10.862, 4.859, 2.947], [2.364, 0.803, 4.849], [6.353, 8.092, 6.393], [0.022, 8.775, 5.252], [2.025, 7.969, 2.882], [0.102, 3.797, 6.99], [10.71, 1.459, 1.522], [1.14, 10.573, 8.562], [9.701, 4.444, 0.331], [2.741, 1.557, 10.73], [3.753, 8.827, 4.958], [3.716, 7.339, 9.028], [5.396, 1.735, 5.51], [8.223, 2.831, 6.179], [3.161, 3.704, 5.515], [1.042, 9.103, 0.074], [9.103, 10.598, 3.995], [8.621, 6.282, 6.772], [6.967, 10.806, 8.91], [0.422, 2.407, 9.543], [3.265, 6.38, 6.109], [9.826, 10.597, 10.064], [2.184, 8.763, 7.029], [3.606, 5.959, 2.778], [10.646, 6.977, 1.295], [5.262, 3.83, 3.473], [5.857, 9.724, 3.482], [7.26, 1.747, 3.161], [8.674, 3.171, 8.819]], "Zn": [[1.886, 4.927, 6.802], [2.245, 2.611, 9.07], [3.797, 10.738, 0.926], [6.308, 9.893, 1.658], [0.058, 3.452, 1.448], [7.913, 0.298, 10.475]]}}, "structure_relaxed_by_dft": {"cubic_cell_side_angstrom": 10.887, "positions_angstrom": {"Al": [[3.188, 2.637, 1.158], [9.825, 9.005, 3.876], [10.288, 2.724, 8.189], [4.758, 8.167, 10.32], [8.127, 3.747, 10.634], [10.283, 10.469, 8.363], [1.305, 9.133, 1.821], [7.248, 6.768, 10.418]], "In": [[8.847, 0.851, 2.234], [6.933, 3.268, 4.568], [2.562, 10.781, 6.716], [7.448, 1.576, 7.736], [4.349, 5.299, 4.72], [10.396, 7.372, 6.889], [10.319, 4.289, 4.986], [5.589, 5.423, 1.836], [1.878, 7.79, 5.063], [1.957, 8.583, 9.117], [9.225, 1.009, 5.484], [4.284, 8.012, 6.969], [5.752, 10.471, 5.326], [10.695, 6.032, 10.252], [9.02, 5.906, 2.325], [4.41, 8.122, 3.144], [4.485, 3.115, 7.089], [1.086, 1.223, 3.226], [7.605, 4.69, 7.652], [3.617, 5.322, 10.035], [9.631, 8.748, 0.474], [4.82, 0.484, 9.101], [3.824, 2.214, 4.158], [7.414, 9.014, 7.892], [1.589, 5.932, 2.147], [0.831, 0.56, 10.692], [7.452, 6.771, 5.05], [6.093, 2.286, 1.435]], "O": [[3.059, 4.248, 8.338], [3.773, 9.709, 9.881], [7.317, 5.144, 9.658], [8.349, 4.87, 4.185], [1.889, 3.015, 2.268], [7.421, 6.77, 1.304], [8.943, 7.338, 9.976], [7.088, 4.108, 1.243], [0.623, 6.04, 5.593], [0.668, 6.899, 8.582], [8.062, 2.011, 0.348], [4.186, 1.594, 2.222], [10.439, 2.227, 4.312], [4.666, 10.17, 7.16], [5.772, 2.422, 8.578], [5.13, 6.452, 0.053], [4.656, 8.798, 1.174], [4.311, 3.825, 0.557], [2.074, 10.703, 1.906], [6.412, 8.145, 9.573], [9.473, 9.106, 7.653], [7.549, 10.853, 6.327], [3.273, 1.488, 7.855], [5.618, 0.513, 0.317], [9.85, 1.084, 7.522], [10.566, 9.44, 2.335], [8.1, 10.037, 1.174], [8.857, 7.572, 3.77], [5.814, 6.58, 3.798], [1.743, 5.38, 0.122], [5.972, 4.601, 6.292], [10.84, 4.83, 2.947], [2.346, 0.814, 4.842], [6.349, 8.074, 6.375], [0.033, 8.776, 5.235], [2.021, 7.946, 2.873], [0.111, 3.788, 6.99], [10.691, 1.454, 1.514], [1.137, 10.565, 8.553], [9.687, 4.445, 0.326], [2.744, 1.552, 10.713], [3.733, 8.826, 4.952], [3.712, 7.31, 9.02], [5.377, 1.747, 5.496], [8.217, 2.849, 6.179], [3.143, 3.704, 5.505], [1.043, 9.068, 0.066], [9.076, 10.576, 3.988], [8.611, 6.268, 6.766], [6.948, 10.787, 8.884], [0.422, 2.405, 9.559], [3.266, 6.372, 6.108], [9.798, 10.566, 10.058], [2.174, 8.745, 7.019], [3.592, 5.936, 2.773], [10.624, 6.962, 1.289], [5.252, 3.822, 3.457], [5.821, 9.723, 3.463], [7.256, 1.747, 3.162], [8.664, 3.173, 8.822]], "Zn": [[1.873, 4.928, 6.801], [2.239, 2.612, 9.056], [3.795, 10.724, 0.936], [6.291, 9.848, 1.641], [0.058, 3.434, 1.428], [7.871, 0.292, 10.462]]}}, "run_times": ["r²SCAN response to a field in our DFT code, 4 runs (102 atoms): 26 to 33 s each on one H100."]}